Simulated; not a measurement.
{"formula": "Mg2TeS", "space_group": "R3m", "property": "electric field gradients and quadrupole couplings", "method": {"name": "r²SCAN+rVV10", "program": "dft", "known_error": "In our tests on 74 crystals, 83 quadrupole couplings of various elements lay typically 10% from the measured ones, and within 25% four times in five, though small ones can be far off."}, "notes": ["The gradients are for atoms at rest. Vzz is the tensor's principal value of largest size. A coupling is the size of eQVzz/h, for the isotope's tabulated quadrupole moment Q (Stone, IAEA, INDC(NDS)-0833, 2021). A site's number counts its element's sites in the structure's order.", "Spin–orbit coupling is left out, which can move the gradients at and beside Te. In our tests it moved some heavy elements' by next to nothing, and Bi's in Bi₂Se₃ by over half.", "The remaining notes are on the crystal's structure and ground state.", "The gap in r²SCAN+rVV10 is typically 20 to 30% too narrow, by our tests.", "With spin–orbit coupling a gap in r²SCAN+rVV10 is usually too narrow, so it needn't be nearer the real one than the gap without."], "caution": "The crystal's structure or ground state is in some doubt; see the notes after the results.", "values": {"sites": {"Mg1": {"Vzz_1e21_V_per_m2": -0.64, "asymmetry": 0.0, "Vzz_axis": "along c (towards a neighbouring S)", "isotope": "25Mg", "quadrupole_coupling_size_MHz": 3.09, "highest_NQR_line_MHz": 0.926}, "Mg2": {"Vzz_1e21_V_per_m2": 0.36, "asymmetry": 0.0, "Vzz_axis": "along c (towards a neighbouring Te)", "isotope": "25Mg", "quadrupole_coupling_size_MHz": 1.71, "highest_NQR_line_MHz": 0.514}, "Te": {"Vzz_1e21_V_per_m2": 10.7, "asymmetry": 0.0}, "S": {"Vzz_1e21_V_per_m2": -2.4, "asymmetry": 0.0, "isotope": "33S", "quadrupole_coupling_size_MHz": 4.03, "highest_NQR_line_MHz": 2.02}}}, "structure": {"cell": {"a": 4.26, "c": 21.056}, "sites": [["Mg", "3a", 0, 0, 0], ["Mg", "3a", 0, 0, 0.4805], ["Te", "3a", 0, 0, 0.6124], ["S", "3a", 0, 0, 0.1159]], "relaxed_in": "r²SCAN+rVV10", "starting_structure": "a calculated one from the Materials Project"}, "ground_state": {"method": "r²SCAN+rVV10", "program": "dft", "energy_above_hull_meV_per_atom": 97, "magnetic_order": "none"}, "notes_on_the_results": {"notes": ["The remaining notes are on the crystal's structure and ground state.", "Another structure of this formula, one from Alexandria in space group I-42d, lies 42 meV per atom below the crystal."]}, "run_times": {"this_property": ["r²SCAN+rVV10 single point with electric field gradients (4 atoms, 392 k-points): 9 s on 4 vCPUs (AMD EPYC)."]}}